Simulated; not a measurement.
{"formula": "TbTaO4", "space_group": "C2/c", "property": "electric field gradients and quadrupole couplings", "method": {"name": "r²SCAN", "program": "our DFT code", "known_error": "In our tests on 74 crystals, 83 quadrupole couplings of various elements lay typically 10% from the measured ones, and within 25% four times in five, though small ones can be far off."}, "notes": ["The gradients are for atoms at rest. Vzz is the tensor's principal value of largest size. A coupling is the size of eQVzz/h, for the isotope's tabulated quadrupole moment Q (Stone, IAEA, INDC(NDS)-0833, 2021). A site's number counts its element's sites in the structure's order.", "Spin–orbit coupling is left out, which can move the gradients at and beside Ta. In our tests it moved some heavy elements' by next to nothing, and Bi's in Bi₂Se₃ by over half.", "Any hyperfine field from the 4f moments of Tb is left out.", "The remaining notes are on the crystal's structure and ground state.", "Tb is calculated as trivalent, with its 4f electrons held in the core, so their moment and levels are left out. Its PAW file is pslibrary's, regenerated with an added f projector that was set by agreement with VASP.", "Tb's filled 4f level can really lie above the anions' bands, and narrow the gap greatly.", "The gap in r²SCAN is usually too narrow, unless a real 4f level lies inside it.", "The ground state's values with spin–orbit coupling are our DFT code's without it, plus the changes that VASP finds in r²SCAN, since our DFT code can't add it with our PAW files that hold 4f electrons in the core."], "caution": "Some of these results are doubtful; see the notes after them.", "values": {"sites": {"Tb": {"Vzz_1e21_V_per_m2": null}, "Ta": {"Vzz_1e21_V_per_m2": -25.9, "asymmetry": 0.2, "isotope": "181Ta", "quadrupole_coupling_size_MHz": 1985, "highest_NQR_line_MHz": 424}, "O1": {"Vzz_1e21_V_per_m2": -1.28, "asymmetry": 0.85, "Vzz_axis": "at 70° to its shortest bond (to Ta)", "isotope": "17O", "quadrupole_coupling_size_MHz": 0.79, "highest_NQR_line_MHz": 0.214}, "O2": {"Vzz_1e21_V_per_m2": -2.41, "asymmetry": 0.17, "Vzz_axis": "at 90° to its shortest bond (to Ta)", "isotope": "17O", "quadrupole_coupling_size_MHz": 1.49, "highest_NQR_line_MHz": 0.445}}}, "structure": {"cell": {"a": 7.01, "b": 10.995, "c": 5.07, "beta": 130.61}, "sites": [["Tb", "4e", 0, 0.1313, 0.25], ["Ta", "4e", 0, 0.6017, 0.25], ["O", "8f", 0.1564, 0.2905, 0.6602], ["O", "8f", 0.2421, 0.4686, 0.21]], "relaxed_in": "r²SCAN", "starting_structure": "a calculated one from the Materials Project"}, "ground_state": {"method": "r²SCAN", "program": "our DFT code", "energy_above_hull_meV_per_atom": 0, "magnetic_order_without_4f_moments": "none"}, "notes_on_the_results": {"notes": ["In 10²¹ V/m², Vzz comes out as +7.09 (asymmetry 0.96) at Tb. That isn't given as a value, since the 4f electrons are frozen as a round shell, which leaves out their own gradient.", "By Löwdin's projections, O1's p orbital along the axis of Vzz holds 1.68 electrons, and the two across it 1.63 each on average; O2's p orbital along the axis of Vzz holds 1.70 electrons, and the two across it 1.65 each on average. These counts move charge from anions to cations, so they compare only between sites with like neighbours, and to about 0.03 electron. In our tests an imbalance of under 0.2 electron followed the gradient poorly.", "Where the asymmetry is near 1, Vzz's sign and axis say little."]}, "run_times": {"this_property": ["Our DFT code, r²SCAN single point with electric field gradients (12 atoms, 288 k-points): 16 s on 4 vCPUs (AMD EPYC).", "Our DFT code, r²SCAN single point (12 atoms, 288 k-points): 23 s on 4 vCPUs (AMD EPYC).", "Together these used 2.6 vCPU-minutes."]}}